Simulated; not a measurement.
{"formula": "Sr3Pt2Zn3", "space_group": "Cmcm", "property": "optical response and colour of a metal", "method": {"name": "r²SCAN", "program": "dft", "known_error": "In our tests on 21 metals, its reflectance near 633 nm missed the measured one by 4 percentage points in the median, but by 19 to 28 in copper, TiN and AuAl₂, and in an earlier test by 38 in VN."}, "notes": ["The spectrum is that of independent particles, without local fields or spin–orbit coupling. The free electrons' damping isn't calculated, but taken as 0.1 eV. The transitions between bands are smeared by 0.1 eV, and their lifetimes, which would smooth peaks and dips, are left out.", "A reflectance is a flat surface's at normal incidence, and the colour is that of its mirror reflection in daylight. They and ε are means over polarisations. The film is free-standing and has that mean ε, and the sunlight is AM1.5G. The sphere is far smaller than the wavelength, and a value for a range is a mean over photon energy. The dip is the lowest clear local minimum from 390 to 750 nm, and its place is only rough.", "The lowest plasmon is taken as the first energy at which ε₁ rises through zero with an ε₂ under 2, or under 5 if that zero is sharp. The strongest peak of energy loss can lie far higher."], "structure": {"cell": {"a": 4.399, "b": 11.295, "c": 15.839}, "sites": [["Sr", "4c", 0, 0.1383, 0.25], ["Sr", "8f", 0, 0.4299, 0.1042], ["Pt", "8f", 0, 0.2803, 0.6089], ["Zn", "4c", 0, 0.8332, 0.25], ["Zn", "8f", 0, 0.1615, 0.0357]], "relaxed_in": "r²SCAN", "starting_structure": "a calculated one from the Alexandria database"}, "values": {"unscreened_plasma_energy_of_free_electrons_eV": 3.12, "least_unscreened_plasma_energy_over_polarisations_eV": 2.3, "polarisation_of_plasmon_and_onset": "along a", "lowest_plasmon_eV": 6.68, "interband_onset_eV": null, "reflectance_percent": {"450 nm": 54, "550 nm": 51, "633 nm": 52, "650 nm": 54}, "permittivity_at_633_nm": {"ε1": -3.6, "ε2": 12}, "dip_in_reflectance": {"wavelength_nm": 590, "reflectance_percent": 48}, "interband_ε2": {"0.5 eV": 63, "0.75 eV": 46, "1 eV": 30, "1.25 eV": 23, "1.5 eV": 17, "2 eV": 12, "3 eV": 7.5, "5 eV": 4.0}, "plasmonic_quality_−ε1/ε2_at_633_nm": 0.29, "colour_CIELAB": {"L*": 77, "a*": -1, "b*": -2, "C*": 2}, "sunlight_absorbed_by_an_opaque_piece_percent": 41, "daylight_through_a_10_nm_film_percent": 33, "width_of_hyperbolic_range_eV": 0.0, "absorption_of_a_small_sphere_in_water_um2_per_um3": {"400 to 700 nm": 24, "700 to 1350 nm": 7.0}, "mean_interband_ε2_from_800_to_2500_nm": 33}, "ground_state": {"method": "r²SCAN", "program": "dft", "energy_above_hull_meV_per_atom": 0, "magnetic_order": "none"}, "notes_on_the_results": {"notes": ["The free electrons' plasma energy is 3.12 eV (3.6 along a, 2.3 along b and 3.4 along c). The plasmon is given for light polarised along a, where the crystal conducts best. That polarisation's ε₁ first rises through zero at 5.86 eV, but with an ε₂ of 2.3 that is too damped to count as a plasmon. With such a loss a zero counts only if its width is under a fifth of its energy, and this one's width is 3.97 eV. The lowest zero that is sharp, or has little loss, is the plasmon at 6.68 eV. By axis, the lowest plasmons are: 6.68 eV (a zero at 5.86 eV is too damped) along a, none under 8 eV (a zero at 2.06 eV is too damped) along b and 6.62 eV along c.", "For light polarised along a, the ε₂ of the transitions between bands is already over 1 at 0.3 eV, the lowest energy that is looked at, so no onset is given. A clear window, in which it stays under 1 just above the plasmon, is looked for only where the plasmon lies under 5 eV.", "At 633 nm, by axis, ε is −4.9 + 13i along a, −1.7 + 9.2i along b and −4.1 + 14i along c. Depending on the polarisation, it reflects 56% along a, 45% along b and 55% along c, a contrast of 11 points.", "The absorption of a small sphere of it in water has no strong, clear peak between 0.5 and 5 eV, but rises to 105 μm² per μm³ by 5 eV. The sphere's plasmon needs ε₁ near −3.5 and a small ε₂.", "From 3.71 eV to 4.20 eV, ε₁ is negative for one polarisation and positive for another, and that is the widest of several such stretches. But to count as hyperbolic it has to be larger in size than ε₂ in both, and no such range is 0.05 eV wide. Within that stretch it comes nearest at 3.96 eV, where ε is −2.7 + 4.3i along a, 0.84 + 5.8i along b and −3.1 + 5.5i along c."]}, "run_times": {"this_property": ["r²SCAN single point with independent-particle optics (16 atoms, 160 k-points, 40-point k-mesh for the optics, 263 bands, k·p interpolation between the k-points): 58 s on 16 vCPUs (AMD EPYC)."]}}